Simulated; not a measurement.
{"defect": "Ge in place of Hf", "place": "2.8 Å from the electrode's outer plane at interface 1", "stack": "monoclinic HfO₂(010) between Mo(110) electrodes with 5.6 more O per nm²", "series": ["Ge in place of the oxide's cation, in a stack of monoclinic HfO₂(010) between Mo(110) electrodes with 5.6 more O per nm², by its depth", "Impurities in place of the oxide's cation at interface 1, in a stack of monoclinic HfO₂(010) between Mo(110) electrodes with 5.6 more O per nm², by the element", "Ge in place of the oxide's cation at the interface, for monoclinic HfO₂ between electrodes, by the electrode"], "model": "The clean cell has 255 atoms and an area of 107 Å², with sides of 10.6 and 10.2 Å. It repeats the electrode and the oxide with no vacuum, so it's a shorted capacitor with two interfaces, whose outer planes of metal are 21.5 Å apart. The electrode is 5 atomic planes of bcc Mo(110). It's strained by +2.5% and −1.0% in the plane, to fit the oxide, which has r²SCAN's lattice. The oxide has 6 O atoms beyond its formula for each interface. From interface 1 to 2, its planes of 8 cations have 14, 16, 16, 16, 16, 16, 16 and 14 O atoms before, between and after them. The learned potential PET-MAD annealed its faces from 2200 K, with springs that kept the electrode whole and the layers from mixing. r²SCAN took the lowest of 3 such stacks, tried 14 local disturbances on it (none of the last round lowered it by over 0.06 eV), and relaxed its atoms and period. It is one model, and a real interface has many structures.", "method": "Plane-wave PAW DFT, with waves that fade out about a cutoff of 510 eV and end at 561, a shifted 2×2×1 k-mesh and 0.2 eV of Gaussian smearing, extrapolated to none. The meta-GGA r²SCAN relaxed all the atoms. The screened hybrid HSE06, the meta-GGA LAK and the GGA PBEsol are single points on its structures. Each functional's last run had a search for lower electronic states, and a free spin unless a note says otherwise. A hybrid gives the oxide the widest gap of these, and is the least suited to the metal. The learned potential PET-MAD relaxed 13 starts at this site. r²SCAN relaxed 3 of the resulting forms. Before r²SCAN's lowest form was chosen, another learned potential relaxed 64 distortions of the best so far, and r²SCAN relaxed 2 of the new forms that it gave. The lattice is the clean stack's. Every formation energy includes r²SCAN's step to a 4×4×1 mesh, which is +0.06 eV. The oxide's band edges are its bulk's in the same functional, lined up by the potential at its inner atoms. The cell is neutral, so any charge on the defect comes from the electrodes, whose Fermi level sets it. Every value is for this cell's 9.4 × 10¹³ defects per cm², with no correction to a lone defect. Inside the oxide that density favours smaller charges, lowers a positive defect's levels and raises a negative one's. No value has vibrations or temperature.", "known_errors": "Against 10 measured barriers for electrons, in stacks with stoichiometric interfaces, HSE06 was 1.34 eV off on average (42% of their size), mostly too low. That failed our check, as it did no better between like cases than predicting no change. Against 8 measured barriers for electrons, in stacks with oxidised interfaces, HSE06 was 0.80 eV off on average (25% of their size), mostly too low. That failed our check, as it did no better between like cases than predicting no change. A defect's shift of the barrier had the measured sign in 9 of 9 cases in HSE06, as a median over sites, though 7 of those medians were under 0.1 eV. No formation energy or size of a shift was checked. Where this model's barriers differ from a real gate's, a defect inside the oxide can take another charge there, and its energy differs by about its charge times that. In r²SCAN, doubling the cell's area (at one k-point) lowered the formation energies of charged defects inside the oxide by 0.07 to 0.21 eV in HfO₂ (four cases, averaging 3.5% of their mean size) and by 0.4 to 0.5 eV in SiO₂ (three, 23%). It moved two in amorphous Al₂O₃ by −0.1 and +0.7 eV, the second of which had rebuilt the small cell's glass, and two at an interface by up to 0.06 eV. A harder search, from other random starts, agreed within 0.02 eV in 22 of 23 sampled cases, and lowered one O vacancy in a glass by 1.4 eV (23%). Both used only PET-MAD. Further starts from another learned potential lowered 5 of 50 cases by over 0.1 eV, by a median of 0.4 eV (19%) and up to 4.8, and the method says whether this case had those. No search annealed, so a lower form can still be missed, above all in a glass.", "notes": ["In r²SCAN O79 has left its site, 1.9 Å from the electrode's outer plane at interface 1, for a place 1.8 Å away and 1.2 Å from the electrode's outer plane at interface 1. So the values are of the defect together with that rearrangement.", "The barrier's shift is this form's, and not the defect's in general. In r²SCAN another form, in which no atom has left its site, is 0.60 eV higher, and at this cell's density shifts it by +0.14 eV instead of +0.37."], "conventions": "A formation energy exchanges atoms with Ge and hcp Hf. A solid element has its r²SCAN structure and no spin, and a hybrid's energy for a metal is a doubtful zero. Edges and peaks count from the Fermi level, and the near atoms' places from the defect, with z rising through the oxide from interface 1 to 2. The barrier runs from the Fermi level to the oxide's conduction edge. The bands' shift fades towards a far electrode because the two are shorted. The barrier's shift follows that of the bands back to the nearer interface, and a positive one raises the electrode's effective work function. A peak is one in the density of Kohn–Sham states on the oxide's atoms near the defect, between −5 and +2.8 eV, and isn't a charge transition level. An orbital of both spins that lay wholly on those atoms would count as two states.", "the_site_in_the_clean_stack_in_r²SCAN": [{"atom": "Hf91", "bonds_angstrom": ["O 2.04", "O 2.05", "O 2.08", "O 2.15", "O 2.15", "O 2.15", "O 2.27"], "bader_charge": 2.71}], "formation_energy_eV": {"HSE06": 5.7, "LAK": 5.89, "r²SCAN": 5.85, "PBEsol": 5.2}, "electron_barrier_of_the_clean_interface_eV": {"HSE06": 1.72, "LAK": 1.47, "r²SCAN": 1.32, "PBEsol": 1.06}, "shift_of_that_barrier_eV": {"HSE06": 0.4, "LAK": 0.37, "r²SCAN": 0.37, "PBEsol": 0.33}, "agreement_of_the_functionals": {"formation_energy": "the same sign in all, with a spread of 0.69 eV, or 12% of its mean size", "shift_of_the_barrier": "the same sign in all, with a spread of 0.07 eV, or 19% of its mean size"}, "relaxed_structure": {"r²SCAN": {"bonds_angstrom": {"Ge256": {"O247": 1.9, "O83": 1.99, "O95": 2.03}}, "new_bonds_between_host_atoms_angstrom": {"Mo68–O79": 2.47, "Mo71–O79": 2.06}, "largest_move_of_a_host_atom_angstrom": {"within 5 Å": 1.82, "beyond": 0.13}, "near_atoms_angstrom": {"Ge256": [0.0, 0.0, 0.0], "O247": [1.46, -0.79, -0.93], "O83": [0.22, 1.61, -1.14], "O95": [1.47, 0.96, 1.03], "O107": [-1.13, 1.0, 1.87], "O101": [1.21, -1.6, 1.59], "O97": [-1.67, -1.64, 1.6], "Hf87": [1.68, 2.67, -0.06], "Mo65": [-1.11, 1.26, -2.75], "Mo61": [1.25, -0.8, -2.89], "Hf85": [2.4, -2.37, 0.0], "Mo64": [-1.21, -1.26, -2.93], "Hf111": [2.47, -0.12, 2.47], "O248": [0.67, -3.43, -0.69], "O82": [-2.78, 1.68, -1.51], "O79": [-1.96, -2.58, -1.6], "Hf110": [-2.7, -0.08, 2.54]}}}, "other_minima_without_the_electronic_search": {"r²SCAN": [{"eV_higher": 0.6, "bonded_to": "six O"}, {"eV_higher": 0.74, "bonded_to": "three O and one Mo"}, {"eV_higher": 0.88, "bonded_to": "five O"}]}, "electrons": {"HSE06": {"oxide_edges_nearest_the_defect_in_the_clean_stack_eV": {"valence": -3.97, "conduction": 1.72}, "those_edges_as_the_layer_of_defects_shifts_them_eV": {"valence": -3.73, "conduction": 1.95}, "peaks_that_it_adds_in_that_gap": [{"eV": -2.09, "state": "filled", "states_on_the_near_atoms": 1.1, "mostly_on": ["Ge256", "O247", "O107", "O83"]}], "bader_electrons_gained_by_the_electrode": -0.91, "bader_charges": {"Ge256": 1.42, "O247": -1.29, "O83": -1.31, "O95": -1.33}, "their_changes_from_the_clean_stack": {"O247": 0.01, "O83": 0.0, "O95": 0.02}, "spin_on_the_near_atoms_muB": 0.0, "shift_of_the_oxide's_bands_eV_by_distance_from_that_interface": {"5 Å": 0.25, "8 Å": 0.25, "11 Å": 0.18, "14 Å": 0.11, "17 Å": 0.04}}, "LAK": {"oxide_edges_nearest_the_defect_in_the_clean_stack_eV": {"valence": -3.34, "conduction": 1.46}, "those_edges_as_the_layer_of_defects_shifts_them_eV": {"valence": -3.13, "conduction": 1.67}, "peaks_that_it_adds_in_that_gap": [{"eV": -1.75, "state": "filled", "states_on_the_near_atoms": 1.1, "mostly_on": ["Ge256", "O247", "O107"]}], "bader_electrons_gained_by_the_electrode": -0.94, "bader_charges": {"Ge256": 1.43, "O247": -1.3, "O83": -1.33, "O95": -1.33}, "their_changes_from_the_clean_stack": {"O247": 0.0, "O83": 0.0, "O95": 0.02}, "spin_on_the_near_atoms_muB": 0.0, "shift_of_the_oxide's_bands_eV_by_distance_from_that_interface": {"5 Å": 0.23, "8 Å": 0.23, "11 Å": 0.17, "14 Å": 0.1, "17 Å": 0.04}}, "r²SCAN": {"oxide_edges_nearest_the_defect_in_the_clean_stack_eV": {"valence": -3.27, "conduction": 1.31}, "those_edges_as_the_layer_of_defects_shifts_them_eV": {"valence": -3.06, "conduction": 1.52}, "peaks_that_it_adds_in_that_gap": [{"eV": -1.76, "state": "filled", "states_on_the_near_atoms": 1.1, "mostly_on": ["Ge256", "O247", "O107", "O83"]}], "bader_electrons_gained_by_the_electrode": -0.89, "bader_charges": {"Ge256": 1.38, "O247": -1.26, "O83": -1.29, "O95": -1.3}, "their_changes_from_the_clean_stack": {"O247": 0.01, "O83": 0.01, "O95": 0.03}, "spin_on_the_near_atoms_muB": 0.0, "shift_of_the_oxide's_bands_eV_by_distance_from_that_interface": {"5 Å": 0.22, "8 Å": 0.23, "11 Å": 0.17, "14 Å": 0.1, "17 Å": 0.04}}, "PBEsol": {"oxide_edges_nearest_the_defect_in_the_clean_stack_eV": {"valence": -2.92, "conduction": 1.05}, "those_edges_as_the_layer_of_defects_shifts_them_eV": {"valence": -2.73, "conduction": 1.25}, "peaks_that_it_adds_in_that_gap": [{"eV": -1.56, "state": "filled", "states_on_the_near_atoms": 1.2, "mostly_on": ["Ge256", "O247", "O107"]}], "bader_electrons_gained_by_the_electrode": -0.81, "bader_charges": {"Ge256": 1.33, "O247": -1.2, "O83": -1.23, "O95": -1.24}, "their_changes_from_the_clean_stack": {"O247": 0.01, "O83": 0.01, "O95": 0.03}, "spin_on_the_near_atoms_muB": 0.0, "shift_of_the_oxide's_bands_eV_by_distance_from_that_interface": {"5 Å": 0.2, "8 Å": 0.21, "11 Å": 0.15, "14 Å": 0.09, "17 Å": 0.04}}}, "run_times": ["search of the defect's forms with the learned potential PET-MAD (255 atoms): 190 s on 16 vCPUs (AMD EPYC).", "relaxation with r²SCAN, 6 runs (255 atoms): 154 to 1,434 s each on 16 vCPUs (AMD EPYC, AMD EPYC 9755, Intel Xeon).", "single point with r²SCAN, 4 runs (255 atoms): 282 to 1,325 s each on 32 vCPUs (AMD EPYC, Intel Xeon).", "relaxations with a learned potential, and not DFT (255 atoms): 12 s on one shared H100.", "single point with HSE06, 2 runs (255 atoms): 253 to 315 s each on one H100.", "run in the DFT code that needed a larger machine (255 atoms): 3,473 s on 60 vCPUs (AMD EPYC).", "single point with LAK, 2 runs (255 atoms): 1,455 to 2,028 s each on 32 vCPUs (AMD EPYC).", "single point with PBEsol, 2 runs (255 atoms): 464 to 769 s each on 32 vCPUs (AMD EPYC)."]}